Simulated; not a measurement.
{"formula": "La2Pd3InSn4", "space_group": "P-4m2", "property": "optical response and colour of a metal", "method": {"name": "r²SCAN", "program": "dft", "known_error": "In our tests on 21 metals, its reflectance near 633 nm missed the measured one by 4 percentage points in the median, but by 19 to 28 in copper, TiN and AuAl₂, and in an earlier test by 38 in VN."}, "notes": ["The spectrum is that of independent particles, without local fields or spin–orbit coupling. The free electrons' damping isn't calculated, but taken as 0.1 eV. The transitions between bands are smeared by 0.1 eV, and their lifetimes, which would smooth peaks and dips, are left out.", "A reflectance is a flat surface's at normal incidence, and the colour is that of its mirror reflection in daylight. They and ε are means over polarisations. The film is free-standing and has that mean ε, and the sunlight is AM1.5G. The sphere is far smaller than the wavelength, and a value for a range is a mean over photon energy.", "r²SCAN misplaces the f levels of La, so the transitions from or to them are unreliable.", "The lowest plasmon is taken as the first energy at which ε₁ rises through zero with an ε₂ under 2, or under 5 if that zero is sharp. The strongest peak of energy loss can lie far higher. Over 8 eV ε₁ often grazes zero, so the plasmon can be many eV wide, and another zero could have counted. Its energy hasn't been tested against measurement."], "structure": {"cell": {"a": 4.539, "c": 11.472}, "sites": [["La", "2g", 0, 0.5, 0.2583], ["Pd", "1a", 0, 0, 0], ["Pd", "2g", 0, 0.5, 0.6266], ["In", "1b", 0.5, 0.5, 0], ["Sn", "1c", 0.5, 0.5, 0.5], ["Sn", "1d", 0, 0, 0.5], ["Sn", "2g", 0, 0.5, 0.8532]], "relaxed_in": "r²SCAN", "starting_structure": "a calculated one from the Alexandria database"}, "values": {"unscreened_plasma_energy_of_free_electrons_eV": 4.09, "least_unscreened_plasma_energy_over_polarisations_eV": 2.71, "polarisation_of_plasmon_and_onset": "across c", "lowest_plasmon_eV": 12.64, "interband_onset_eV": null, "reflectance_percent": {"450 nm": 49, "550 nm": 52, "633 nm": 54, "650 nm": 54}, "permittivity_at_633_nm": {"ε1": 0.35, "ε2": 22}, "interband_ε2": {"0.5 eV": 53, "0.75 eV": 24, "1 eV": 19, "1.25 eV": 18, "1.5 eV": 18, "2 eV": 21, "3 eV": 12, "5 eV": 8.2}, "colour_CIELAB": {"L*": 77, "a*": 1, "b*": 3, "C*": 3}, "sunlight_absorbed_by_an_opaque_piece_percent": 45, "daylight_through_a_10_nm_film_percent": 26, "width_of_hyperbolic_range_eV": 0.0, "absorption_of_a_small_sphere_in_water_um2_per_um3": {"400 to 700 nm": 17, "700 to 1350 nm": 6.7}, "mean_interband_ε2_from_800_to_2500_nm": 23}, "ground_state": {"method": "r²SCAN", "program": "dft", "energy_above_hull_meV_per_atom": 27, "magnetic_order": "none"}, "notes_on_the_results": {"notes": ["The free electrons' plasma energy is 4.09 eV (4.6 across c and 2.7 along c). The plasmon is given for light polarised across c, where the crystal conducts best. That polarisation's ε₁ first rises through zero at 1.32 eV, but with an ε₂ of 19 that is too damped to count as a plasmon. The lowest zero that is sharp, or has little loss, is the plasmon at 12.64 eV.", "For light polarised across c, the ε₂ of the transitions between bands is already over 1 at 0.3 eV, the lowest energy that is looked at, so no onset is given. A clear window, in which it stays under 1 just above the plasmon, is looked for only where the plasmon lies under 5 eV.", "At 633 nm, by axis, ε is −0.64 + 24i across c and 2.3 + 17i along c. Depending on the polarisation, it reflects 57% across c and 49% along c, a contrast of 9 points by the unrounded values.", "The absorption of a small sphere of it in water has no strong, clear peak between 0.5 and 5 eV, but rises to 58 μm² per μm³ by 5 eV. The sphere's plasmon needs ε₁ near −3.5 and a small ε₂.", "From 1.95 eV to 2.87 eV, ε₁ is negative for one polarisation and positive for another, and that is the widest of several such stretches. But to count as hyperbolic it has to be larger in size than ε₂ in both, and no such range is 0.05 eV wide. Within that stretch it comes nearest at 2.60 eV, where ε is −2.6 + 14i across c and 3.6 + 16i along c."]}, "run_times": {"this_property": ["r²SCAN single point with independent-particle optics (10 atoms, 256 k-points, 128-point k-mesh for the optics, 180 bands, k·p interpolation between the k-points): 2.0 min on 4 vCPUs (AMD EPYC)."]}}